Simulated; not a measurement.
{"formula": "Mg2ScCr3S8", "space_group": "R-3m", "property": "phonon spectrum", "method": {"name": "harmonic phonons by finite displacements in r²SCAN", "program": "The DFT code for the forces and phonopy 4.13 for the interpolation, with our own scripts for the force constants and sums", "known_error": "In our tests of r²SCAN on magnetic insulators, mostly with a U, the highest optical frequency at Γ, without any longitudinal shift, was typically 1% from the measured one and at worst 35% (17 crystals), and the entropy, which lacks the spins' part, up to 22% too low (4)."}, "notes": ["The force constants are from frozen waves at 4 distinct wavevectors, on a superlattice that is at least 14 Å across.", "The LO–TO splitting is from Born charges and ε∞ found by perturbation theory with PBEsol+U, on the crystal as relaxed in PBEsol+U, with a U of 2.8 eV on Cr, so the longitudinal modes and the highest frequency are less sure than the rest.", "The optical frequencies at Γ are without the shift of the longitudinal modes.", "The sums over the modes are given whether or not the crystal survives to each temperature, and leave out anharmonicity, thermal expansion and the spins' part.", "An instability between the calculated wavevectors could be missed, as could a weak one to a uniform strain.", "The Debye temperature is that of a Debye spectrum with the same mean frequency, and can lie far from the usual one, which rests on the sound waves.", "The dispersion's lines are in the reciprocal axes of the conventional cell, and run from Γ up to the wave that doubles the primitive cell. A point with * is interpolated, which is least sure for the lowest branches, and can make a real mode imaginary. At ζ = 0 the longitudinal modes have their shift for that direction.", "Wavevectors q are in the reciprocal axes of the conventional cell.", "The remaining notes are on the crystal's structure and ground state.", "r²SCAN can choose the wrong magnetic order, or give one to a crystal that really has none."], "caution": "The crystal's structure or ground state is in some doubt; see the notes after the results.", "values": {"has_imaginary_modes": false, "highest_frequency_cm-1": 410, "optical_frequencies_at_gamma_cm-1": [118, 118, 128, 131, 139, 139, 180, 186, 186, 188, 188, 222, 228, 228, 239, 239, 272, 276, 276, 282, 284, 284, 286, 286, 291, 291, 291, 295, 295, 312, 312, 350, 355, 379, 379, 379, 381, 381, 382], "highest_longitudinal_frequency_at_gamma_cm-1": 406, "frequencies_at_zone_boundary_cm-1": {"q = (1/2, 0, 1/2)": [66, 67, 106, 109, 110, 139, 140, 145, 154, 170, 172, 183, 215, 217, 221, 231, 239, 240, 241, 248, 263, 264, 265, 272, 277, 285, 287, 289, 292, 294, 306, 309, 314, 321, 345, 352, 366, 372, 375, 386, 396, 410], "q = (0, 0, 3/2)": [67, 67, 94, 94, 123, 154, 154, 159, 159, 172, 172, 185, 208, 208, 218, 231, 234, 234, 258, 258, 268, 268, 270, 270, 272, 275, 289, 289, 297, 297, 299, 305, 305, 309, 367, 373, 373, 374, 374, 384, 384, 407], "q = (0, 1/2, 1)": [83, 99, 99, 104, 135, 145, 152, 154, 162, 167, 181, 181, 196, 210, 221, 231, 233, 236, 243, 249, 261, 265, 267, 270, 271, 277, 282, 283, 296, 298, 310, 320, 323, 336, 345, 352, 363, 370, 371, 377, 397, 398]}, "dispersion_cm-1": {"(ζ, 0, 0)": {"ζ = 0": [0, 0, 0, 118, 118, 128, 131, 139, 143, 180, 186, 186, 188, 188, 222, 228, 228, 239, 239, 272, 276, 276, 282, 284, 284, 286, 287, 291, 291, 295, 295, 305, 312, 325, 350, 355, 379, 379, 379, 381, 382, 406], "ζ = 3/4*": [62, 83, 102, 112, 128, 129, 140, 146, 160, 164, 173, 191, 206, 220, 229, 229, 231, 236, 245, 249, 252, 265, 270, 275, 283, 285, 288, 291, 293, 297, 300, 302, 305, 330, 357, 363, 372, 373, 375, 383, 387, 402], "ζ = 3/2": [83, 99, 99, 104, 135, 145, 152, 154, 162, 167, 181, 181, 196, 210, 221, 231, 233, 236, 243, 249, 261, 265, 267, 270, 271, 277, 282, 283, 296, 298, 310, 320, 323, 336, 345, 352, 363, 370, 371, 377, 397, 398]}, "(ζ, ζ, 0)": {"ζ = 0": [0, 0, 0, 118, 118, 128, 131, 139, 143, 180, 186, 186, 188, 188, 222, 228, 228, 239, 239, 272, 276, 276, 282, 284, 284, 286, 287, 291, 291, 295, 295, 305, 312, 325, 350, 355, 379, 379, 379, 381, 382, 406], "ζ = 1/3*": [74, 103, 107, 110, 124, 132, 142, 145, 155, 158, 189, 189, 216, 217, 222, 225, 231, 231, 242, 244, 255, 264, 266, 272, 280, 286, 288, 289, 294, 299, 300, 304, 324, 331, 343, 350, 365, 373, 374, 383, 392, 404], "ζ = 1/2": [83, 99, 99, 104, 135, 145, 152, 154, 162, 167, 181, 181, 196, 210, 221, 231, 233, 236, 243, 249, 261, 265, 267, 270, 271, 277, 282, 283, 296, 298, 310, 320, 323, 336, 345, 352, 363, 370, 371, 377, 397, 398]}, "(0, 0, ζ)": {"ζ = 0": [0, 0, 0, 118, 118, 128, 131, 139, 139, 180, 186, 186, 188, 188, 222, 228, 228, 239, 239, 276, 276, 282, 283, 284, 284, 286, 286, 291, 291, 294, 295, 312, 312, 325, 355, 374, 379, 379, 381, 381, 382, 396], "ζ = 3/4*": [41, 41, 92, 111, 111, 126, 144, 147, 147, 173, 173, 183, 202, 202, 226, 233, 233, 248, 248, 255, 275, 275, 276, 276, 277, 279, 285, 285, 293, 293, 303, 311, 311, 318, 362, 376, 376, 378, 378, 379, 384, 401], "ζ = 3/2": [67, 67, 94, 94, 123, 154, 154, 159, 159, 172, 172, 185, 208, 208, 218, 231, 234, 234, 258, 258, 268, 268, 270, 270, 272, 275, 289, 289, 297, 297, 299, 305, 305, 309, 367, 373, 373, 374, 374, 384, 384, 407]}}, "density_of_states": {"bin_width_cm-1": 25, "percent_of_modes": [0, 1, 2, 3, 6, 8, 6, 4, 5, 12, 10, 15, 7, 3, 9, 7, 2]}, "mean_frequency_cm-1": 249, "mean_frequency_by_element_cm-1": {"Mg": 261, "Sc": 214, "Cr": 227, "S": 259}, "debye_temperature_of_the_mean_frequency_K": 478, "widest_gap_cm-1": 0, "zero_point_energy_meV_per_atom": 46.4, "vibrational_free_energy_meV_per_atom": {"50 K": 46, "100 K": 45, "200 K": 33, "298 K": 13, "600 K": -91, "1000 K": -286}, "vibrational_entropy_J_per_K_mol_atoms": {"50 K": 1.2, "100 K": 5.6, "200 K": 15.9, "298 K": 24.1, "600 K": 40.3, "1000 K": 52.8}, "isochoric_heat_capacity_J_per_K_mol_atoms": {"50 K": 3.1, "100 K": 10.3, "200 K": 18.9, "298 K": 21.9, "600 K": 24.1, "1000 K": 24.6}, "isochoric_specific_heat_at_298_K_J_per_g_K": 0.606, "mean_on_site_force_constant_N_per_m": {"Mg": 111, "Sc": 149, "Cr": 180, "S": 141}, "rms_displacement_along_one_axis_at_298_K_Å": {"Mg": 0.095, "Sc": 0.095, "Cr": 0.079, "S": 0.086}, "rms_displacement_along_one_axis_at_0_K_Å": {"Mg": 0.056, "Sc": 0.048, "Cr": 0.042, "S": 0.05}, "rms_displacement_by_axis_at_298_K_Å": {"Mg": {"c": 0.096, "perpendicular to c": 0.094}, "Sc": {"c": 0.087, "perpendicular to c": 0.098}, "Cr": {"c": 0.082, "perpendicular to c": 0.078}, "S": {"c": 0.088, "perpendicular to c": 0.086}}}, "structure": {"cell": {"a": 7.28, "c": 17.864}, "sites": [["Mg", "6c", 0, 0, 0.3756], ["Sc", "3a", 0, 0, 0], ["Cr", "9d", 0.5, 0, 0.5], ["S", "6c", 0, 0, 0.2374], ["S", "18h", 0.1549, 0.8451, 0.0919]], "relaxed_in": "r²SCAN", "starting_structure": "a calculated one from the Materials Project"}, "ground_state": {"method": "r²SCAN", "program": "dft", "energy_above_hull_meV_per_atom": 21, "magnetic_order": "antiferromagnetic"}, "notes_on_the_results": {"notes": ["The zone's boundary is listed only where a wave doubles the cell. The softest mode there has 52% of its kinetic energy on S, 27% on Cr and 16% on Sc, and moves the atoms mostly along c.", "The spectrum has no gap wider than 6 cm⁻¹.", "The forces are those of its calculated antiferromagnetic order at 0 K.", "The remaining notes are on the crystal's structure and ground state.", "Without a U, the gap in r²SCAN of a compound with moments on an open d shell can be several times too narrow."]}, "run_times": {"this_property": ["r²SCAN single point, 48 runs (spin-polarised): from 15 s (28 atoms, 64 k-points) to 2.6 min (56 atoms, 32 k-points) on 16 vCPUs (AMD EPYC), summing to 72 min.", "PBEsol+U single point, 2 runs (28 atoms, spin-polarised): 16 s (25 k-points) and 38 s (108 k-points) on 4 vCPUs.", "PBEsol+U relaxation (28 atoms, 25 k-points, spin-polarised, 5 steps): 36 s on 4 vCPUs (Intel Xeon 6975P-C).", "PBEsol+U single point with band energies, 2 runs (28 atoms, 108 k-points, spin-polarised): 40 s (bands at 9 k-points) and 85 s (bands at 26 k-points) on 4 vCPUs.", "PBEsol+U DFPT permittivity and Born charges with their ground state (28 atoms, 32 k-points, further k-points of its own for the field's response, spin-polarised): 7.6 min on 4 vCPUs (Intel Xeon 6975P-C).", "phonopy, phonon spectrum and thermal properties from given force constants (14 atoms): 5 s on 4 vCPUs (AMD EPYC).", "phonopy, phonon density of states from given force constants (14 atoms): 3 s on 4 vCPUs (AMD EPYC).", "phonopy, phonon dispersion from given force constants (14 atoms): 2 s on 4 vCPUs (AMD EPYC).", "Together these used 20 vCPU-hours."]}}